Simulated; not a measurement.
{"formula": "Ag2Al2Se3S", "space_group": "C2", "property": "point defect", "of": {"defect": "F on S's site"}, "method": {"name": "HSE06 supercell at one k-point, with the atoms held where r²SCAN left them after a search in PBEsol, and corrected for its size", "program": "VASP 6.6.1, with our DFT code for the band gap and the permittivities, and pydefect 0.10.1 for the correction", "known_error": "Twenty donors' levels were 0.13 eV from measured ones on average, but the eight deeper than 0.1 eV were 0.3 off and the worst 1.2."}, "notes": ["Charges from +1 to −1 were calculated, in a supercell of 48 atoms whose images lie 10.9 Å apart. There, at one mean-value k-point, away from Γ, VASP relaxed eleven defect structures with PBEsol, and then, with r²SCAN, the best at each charge that the defect held. A relaxation stops, often at its first step in the second functional, once it is predicted to gain under 4 meV more in the first or 8 meV in the second, and that gain is counted. One that runs out of steps may have up to 50 meV left. The size correction (after Kumagai and Oba) uses a static permittivity of 8.0 to 8.5 by axis.", "Only the nearest neighbours are listed, so longer bonds may be left out.", "The remaining notes are on the crystal's structure and ground state.", "r²SCAN puts Cu's and Ag's filled d levels too high, so such a compound's gap is typically 0.6 to 1.1 eV too narrow, and can close."], "caution": "Some of these results are doubtful; see the notes after them.", "structure": {"cell": {"a": 12.223, "b": 5.982, "c": 5.883, "beta": 118.28}, "sites": [["Ag", "4c", 0.1158, 0, 0.8415], ["Al", "4c", 0.1233, 0.489, 0.3775], ["Se", "2a", 0, 0.7069, 0], ["Se", "4c", 0.2539, 0.7348, 0.7204], ["S", "2b", 0, 0.296, 0.5]], "relaxed_in": "r²SCAN", "starting_structure": "a calculated one from the Open Quantum Materials Database"}, "values": {"host_band_gap_eV": 2.5, "stable_charges": [1, -1], "transition_levels": [{"charges": "+1/-1", "above_valence_band_eV": 1.89, "below_conduction_band_eV": 0.61}]}, "ground_state": {"method": "r²SCAN", "program": "our DFT code", "energy_above_hull_meV_per_atom": 3, "magnetic_order": "none"}, "notes_on_the_results": {"notes": ["VASP then ran HSE06 on three of the defect's structures and on the perfect cell, with the atoms held. Those are the states that were stable in r²SCAN or might become so, and the hybrid hasn't tested any other charge. The valence-band top is the perfect cell's highest level, moved by r²SCAN's step from its k-point to the true top, and the gap of 2.5 eV is HSE06's by our DFT code.", "As the Fermi level rises through the gap, the defect's charge goes from +1 to −1. (+1/−1) lies 1.89 eV above the valence-band top and 0.61 eV below the conduction-band bottom. It takes more than one electron at once (negative U), and there the charge 0 lies 0.50 eV higher.", "Counting from the valence-band top, the study from r²SCAN's energies, in the same gap, has (+1/−1) at 1.74 eV.", "At a charge of +1, it has 2 Al at 1.86 Å, where S had 2 Al at 2.27 Å and 2 Ag at 2.55 Å (of which 2 Ag are now 4.07 to 4.10 Å away), and lies 0.8 Å off the site, and 2 Ag atoms have moved 0.9 Å away from the defect's site. At a charge of −1, it has 2 Al at 1.76 to 1.95 Å, where S had 2 Al at 2.27 Å and 2 Ag at 2.55 Å (of which 2 Ag are now 3.11 to 3.16 Å away), and lies 1.4 Å off the site, and one Al atom has moved 0.7 Å towards the defect's site.", "HSE06 often makes so wide a gap too narrow, by a few tenths of an eV or, in the widest, by over 2 eV, so levels may lie further from one edge or both than is given, and one just inside the true gap may be missed."]}, "run_times": {"this_property": ["Our DFT code, r²SCAN single point (8 atoms, 60 k-points): 11 s on 4 vCPUs (AMD EPYC).", "Our DFT code, HSE06 single point with band energies (8 atoms, 60 k-points, bands at 3 k-points): 76 s on 16 vCPUs (AMD EPYC).", "Our DFT code, r²SCAN single point with band energies (8 atoms, 5×5×5 k-mesh, bands at 4 k-points): 15 s on 4 vCPUs (AMD EPYC).", "Our DFT code, r²SCAN DFPT Γ-point phonons, permittivity and Born charges with their ground state (8 atoms, 75 k-points, further k-points of its own for the field's response): 47 s on 16 vCPUs (AMD EPYC).", "pydefect, finite-size charge corrections, 15 runs: 2 to 3 s each on 4 vCPUs (AMD EPYC), summing to 36 s.", "Its runs, timed or not, include those on the perfect crystal, and the semilocal search for the defect's structures."]}}